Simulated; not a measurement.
{"formula": "Ba3(PO4)2", "space_group": "R-3m", "property": "point defect", "of": {"defect": "K on Ba's site", "site": ["Ba", "6c", 0, 0, 0.2088]}, "method": {"name": "r²SCAN supercell at one k-point, searched from several starting structures in PBEsol, relaxed in VASP, given its energies by single points in our DFT code, corrected for its size, and set against HSE06's band edges", "program": "VASP 6.6.1 for the supercells' structures, with our DFT code for their energies, our DFT code for the band edges and the permittivity, and pydefect 0.10.1 for the correction", "known_error": "Twenty-four acceptors' levels were 0.26 eV from measured ones on average, and mostly too deep, and localised holes were up to 0.8 eV too deep; formation energies were 0.5 eV off for Schottky and Frenkel pairs, nearly all in halides, and a like calculation of neutral oxygen vacancies was 0.8 eV off. All those tests but the oxygen vacancies' had VASP's energies for the supercells, and not our DFT code's. The cells weren't relaxed again in our DFT code, which would usually change the energies only slightly. A capture's relaxation and emission peak are more sensitive to that."}, "notes": ["Charges from +1 to −1 were calculated, in a supercell of 52 atoms whose images lie 9.6 Å apart. There, at one mean-value k-point, away from Γ, VASP relaxed nine defect structures with PBEsol, and then, with r²SCAN, the best at each charge that the defect held. A relaxation stops, often at its first step in the second functional, once it is predicted to gain under 4 meV more in the first or 8 meV in the second, and that gain is counted. One that runs out of steps may have up to 50 meV left. The size correction (after Kumagai and Oba) uses a static permittivity of 9.8 to 15.7 by axis. Of two sites it is on the one that is lowest at a charge of −1, by 0.56 eV in PBEsol. Its other charges were started only there, and on another site its levels may differ.", "The remaining notes are on the crystal's structure and ground state.", "The gap in r²SCAN is typically 20 to 30% too narrow, by our tests."], "caution": "Some of these results are doubtful; see the notes after them.", "values": {"host_band_gap_eV": 7.0, "stable_charges": [0, -1], "further_charges_may_be_stable": true, "transition_levels": [{"charges": "0/-1", "above_valence_band_eV": 1.3, "below_conduction_band_eV": 5.7, "kind": "hole localised at the defect"}], "formation_energy_with_fermi_level_at_valence_band_top_eV": {"0": 0.85, "-1": 2.16}, "formation_energy_with_fermi_level_in_mid_gap_eV": -1.34, "growth_for_these_energies": {"favours_the_defect": "most", "chemical_potentials_from_elements_at_0_K_eV": {"K": -3.12, "Ba": -6.66}, "in_equilibrium_with": ["O₂ gas at 1000 K and 1 bar", "solid Ba₂P₂O₇ from the Materials Project", "solid KBaPO₄ from the Materials Project"]}, "unpaired_electrons": {"0": 1, "-1": 0}, "capture_of_a_carrier": {"charge_before": 0, "captures": "electron", "zero_phonon_line_eV": 5.7, "relaxation_energy_eV": 1.4, "mean_phonon_energy_meV": 72, "huang_rhys_factor": 19.3, "classical_barrier_to_nonradiative_capture_eV": 3.31, "emission_peak_if_radiative_eV": 4.3, "emission_width_at_300_K_eV": 0.8}}, "structure": {"cell": {"a": 5.613, "c": 21.063}, "sites": [["Ba", "3a", 0, 0, 0], ["Ba", "6c", 0, 0, 0.2088], ["P", "6c", 0, 0, 0.4075], ["O", "6c", 0, 0, 0.3345], ["O", "18h", 0.1501, 0.8499, 0.5674]], "relaxed_in": "r²SCAN", "starting_structure": "a measured one from the Crystallography Open Database"}, "ground_state": {"method": "r²SCAN", "program": "our DFT code", "energy_above_hull_meV_per_atom": 0, "magnetic_order": "none"}, "notes_on_the_results": {"notes": ["Aligned by the mean electrostatic potential, HSE06's valence-band top lies 0.82 eV below r²SCAN's, and its conduction-band bottom 0.28 eV above r²SCAN's, whose gap is 5.90 eV with the supercell's settings. Unless it is said below, a deep level stays put while those edges move, so its depth changes by that edge's shift.", "The formation energies and levels are from single points in our DFT code with r²SCAN, at the same k-point, on the structures that VASP relaxed: the perfect cell's and the defect's at a charge of −1, and also as the trapped hole distorts it. The elements' energies are our DFT code's too, as the chemical potentials are. The structures, the spins, the orbitals that decide which states count and the relaxation that follows a capture are VASP's. So are r²SCAN's own gap and band edges above, and the energy by which the perfect crystal traps a carrier, which therefore compares only roughly with the energies here.", "At the level (0/−1) the hole is localised on a single O (one with 3 Ba, 1 K and 1 P neighbours). Its energy is taken from the orbital that it empties, in the distorted cell with that orbital filled, since r²SCAN would spread it out, and moves with the valence-band top from r²SCAN to HSE06. It isn't known whether the defect can turn positive, since no starting structure put a second hole into the first one's distortion.", "At a charge of −1, it has 10 O at 2.69 to 3.00 Å, where Ba had 10 O at 2.65 to 2.92 Å. At a charge of 0 the defect has the localised hole. 67% of its orbital is on one O, with 21% on another O nearby. The first O's bond to P, of 1.53 Å, lengthens by 0.05 Å, its bond to K, of 2.69 Å, lengthens by 0.06 Å, and its 3 bonds to Ba, of 3.15 Å, lengthen by between 0.11 and 0.26 Å.", "At a charge of 0 the defect can capture an electron from the conduction-band bottom, which frees 5.70 eV. The atoms then move, by 4.2 amu^½ Å in mass-weighted distance, and give 1.40 eV to phonons, so the emission peaks at 4.30 eV. Of that relaxation, 0.53 eV is the correction for the cell's size, mostly for the ions' polarisation beyond it. The motion and its forces are only those within the cell. By the forces that set off that motion, the phonons' mean energy is 72 meV, and so the Huang–Rhys factor is 19. That makes the band 0.75 eV wide at half its height in the cold, and 0.80 eV at 300 K. The two states' parabolas cross 3.3 eV up, which is the classical barrier to capture without light. Any error in HSE06's gap passes into these energies. Stiff modes rule the phonons' mean energy, so the Huang–Rhys factor is a lower bound. The electron is taken from its band's edge, though by this method it first traps itself in this crystal, by 0.43 eV, which would lower the zero-phonon line by as much. In our tests in GaN, this method's emission peaks were 0.15 to 0.9 eV too low.", "By this method a hole also traps itself in the perfect crystal, by 0.87 eV, so no more than the rest of its depth binds it to the defect.", "O₂ is taken as no richer than at 1000 K and 1 bar, and all else is at 0 K. With the Fermi level less than 4.84 eV below the conduction-band bottom its energy is below zero, so it would form until it had pushed the Fermi level back.", "Only the nearest neighbours are listed, so longer bonds may be left out. HSE06 often makes so wide a gap too narrow, by a few tenths of an eV or, in the widest, by over 2 eV, so levels may lie further from one edge or both than is given, and one just inside the true gap may be missed. The edges' error also passes into the formation energies of charged states, and of those with a shallow or localised carrier."]}, "run_times": {"this_property": ["Our DFT code, r²SCAN single point, 4 runs: from 9 s (13 atoms, 4×4×4 k-mesh) to 19 s (52 atoms, 1 k-point, charged cell) on 4 vCPUs, summing to 64 s.", "Our DFT code, HSE06 single point with band energies (13 atoms, 36 k-points, bands at 4 k-points): 43 s on 16 vCPUs (AMD EPYC).", "Our DFT code, r²SCAN single point with band energies, 2 runs (13 atoms, 108 k-points): 7 s (bands at 4 k-points) and 10 s (bands at 14 k-points) on 4 vCPUs.", "Our DFT code, r²SCAN DFPT Γ-point phonons, permittivity and Born charges with their ground state (13 atoms, 4×4×4 k-mesh, further k-points of its own for the field's response): 19 s on 16 vCPUs (AMD EPYC).", "pydefect, finite-size charge corrections, 17 runs: 2 to 4 s each on 4 vCPUs (AMD EPYC), summing to 44 s.", "Its runs, timed or not, include those on the perfect crystal, and any on an element, but not those behind its hull of competing phases."]}}